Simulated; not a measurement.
{"formula": "AgBr2Cl6", "space_group": "C2/c", "property": "effective masses", "method": {"name": "r²SCAN+rVV10 without spin–orbit coupling or phonons, as the bare bands' conductivity masses, averaged over each edge's carriers at 300 K", "program": "The DFT code and BoltzTraP2 26.3.1"}, "notes": ["The layers lie in the ab plane.", "A carrier's mass is the harmonic mean over directions.", "The distance to the next band is the least at one k-point, among the states within 0.1 eV of the edge.", "The moments are held in their order, which a real crystal may have lost at 300 K. Another order, even of nearly the same energy, can halve or double a heavy mass.", "Values are capped at 50 mₑ. A heavier mass is only rough, and the interpolation's noise can make it far too light.", "The remaining notes are on the crystal's structure and ground state.", "Without a U, the gap in r²SCAN+rVV10 of a compound with moments on an open d shell can be several times too narrow.", "r²SCAN+rVV10 can choose the wrong magnetic order, or give one to a crystal that really has none."], "caution": "Some of these results are doubtful; see the notes after them.", "structure": {"cell": {"a": 9.6, "b": 11.534, "c": 10.062, "beta": 90.22}, "sites": [["Ag", "4e", 0, 0.2746, 0.25], ["Br", "8f", 0.2435, -0.0251, 0.7563], ["Cl", "8f", 0.0895, 0.1261, 0.404], ["Cl", "8f", 0.1055, 0.4253, 0.392], ["Cl", "8f", 0.2444, 0.1813, 0.9348]], "relaxed_in": "r²SCAN+rVV10", "starting_structure": "a calculated one from the Alexandria database"}, "values": {"electron_mass_mₑ": 21, "electron_masses_by_direction_mₑ": {"at 4° from the normal to the ab plane": 11, "along b": 25, "at 4° from a": "over 50"}, "electron_mass_within_layers_mₑ": 39, "electron_density_of_states_mass_mₑ": 8.5, "effective_density_of_conduction_states_at_300_K_per_cm3": 6.2e+20, "distance_to_the_next_conduction_band_of_its_spin_eV": 0.0, "hole_mass_mₑ": 6.6, "hole_masses_by_direction_mₑ": {"along b": 4.7, "at 19° from [101]": 7.6, "at 22° from [10−1]": 9.1}, "hole_mass_within_layers_mₑ": 6.2, "hole_density_of_states_mass_mₑ": 6.9, "effective_density_of_valence_states_at_300_K_per_cm3": 4.6e+20, "distance_to_the_next_valence_band_of_its_spin_eV": 0.0}, "ground_state": {"method": "r²SCAN+rVV10", "program": "dft", "energy_above_hull_meV_per_atom": 43, "magnetic_order": "antiferromagnetic"}, "notes_on_the_results": {"notes": ["Electrons: 10.7 mₑ at 4° from the normal to the ab plane, 25.0 along b and 92 at 4° from a, with a harmonic mean of 20.8. Within the layers the mass runs from 25.0 mₑ along b to 88 along a, with a harmonic mean of 38.9, or 33.3 with the heavier counted as 50. Their density-of-states mass, with all bands and valleys, is 8.49 mₑ. At the edge's own wavevector, the next band of its spin lies 0.11 eV higher. Among the states within 0.1 eV of the edge, that vertical distance falls to zero.", "The gap of these bands, 0.50 eV, is well under HSE06's, 1.37, so their edges may be other states than the real ones, or have other shapes.", "The magnetic cell is twice as large as the crystal's primitive cell. That folds the bands, so the next band can be the same one, brought from another wavevector.", "The remaining notes are on the crystal's structure and ground state.", "The crystal's relaxation moved far from the starting structure."], "on_the_method": {"known_error": "We have no test on magnets or on bands as narrow as its electrons' and holes', whose masses depend strongly on the functional, and whose real carriers often hop as small polarons."}}, "run_times": {"this_property": ["r²SCAN+rVV10 single point with band energies, 7 runs (36 atoms, 32 k-points, spin-polarised): from 72 s (bands at 20 k-points) to 6.8 min (bands at 160 k-points) on 16 vCPUs (Intel Xeon), summing to 32 min.", "BoltzTraP2, band interpolation and Boltzmann transport (36 atoms, 20 bands, 325 irreducible k-points): 4 s on 4 vCPUs (Intel Xeon).", "Together these used 8.4 vCPU-hours."]}}